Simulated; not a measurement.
{"material": "P4₁2₁2 Ti₅Si₄(001) on Fm-3m Au(100)", "family": "joints between two conductors", "design": {"substrate": "Au", "film": "Ti5Si4", "fit": 1}, "method": "One abrupt interface between two stoichiometric slabs in vacuum, at 0 K, with the film strained to the substrate. Indices are on the axes of each space group's standard setting. Each crystal was relaxed beforehand in r²SCAN+rVV10 in VASP. The learned potential PET-MAD ranked its faces and endings, and with D3 chose the arrangement, and but for magnetic metals and some other magnets set the film's thinning and inner displacements and each slab's far face, which DFT holds as they are. r²SCAN+rVV10 in our DFT code (PAW, 480 eV, dipole correction) relaxed up to 6 Å on each side of the interface, and the same atoms of each slab alone, for up to three pairs of endings. The values are those of the pair with the highest work of separation less the cost of its two cuts, which is the potential's less what the bare slabs gain in DFT.", "check_against_measurements": {"summary": "The works were compared with published values for 30 pairs. The 6 pairs of solid elements, whose values rest on estimated surface energies, were 0.27 J/m² off (root mean square), but the 24 of a metal on a carbide, nitride or boride, mostly measured as liquid drops and then raised by 28% (the median by which the solid metals' calculated surface energies exceed their liquids' measured surface tensions), were 1.3 J/m² too high on average, and their differences hardly beat predicting none (1.15 against 1.26 J/m²). The work functions of 41 faces, nearly all of elements, were 0.31 eV off, and 0.11 eV too low on average. Works between other compounds, and the distance, are unchecked. About a fifth of the library was added after this comparison: most of its magnets, ordered alloys and semimetals, every crystal of over 24 atoms, and those with Pr, Nd or a noble gas.", "properties": {"work of separation": {"bar": "missed, with an error in a change of 1.18 J/m², against a bar of 0.45 and 1.44 for predicting no change", "least_change_taken_as_resolved": "1.45 J/m²"}, "contact potential": {"bar": "missed, with an error in a change of 0.41 eV, against a bar of 0.30 and 0.82 for predicting no change", "least_change_taken_as_resolved": "0.45 eV"}}}, "warnings": ["Only those faces of Ti₅Si₄ that have small cells were tried, so it may have one of lower energy.", "Nothing tests how far the two crystals would react in time, or whether this interface could be grown. Other faces, endings or oxygen contents can give very different values."], "caution": "Some of these results are doubtful; see the notes after them.", "substrate": {"formula": "Au", "space_group": "Fm-3m", "lattice_lengths_A": [4.112, 4.112, 4.112], "face": "(100)", "cells_in_the_ending": 1, "outer_planes_before_relaxing": "Au, Au at 2.1 Å", "bare_work_function_eV": 5.19}, "film": {"formula": "Ti5Si4", "space_group": "P4_12_12", "lattice_lengths_A": [6.679, 6.679, 12.144], "face": "(001)", "cells_in_the_ending": 1, "outer_planes_before_relaxing": "Ti, Si₂ at 0.5 Å, Ti₂ at 1.1 Å, Si₂ at 1.8 Å", "on_the_relaxed_bare_face": "each element's outermost atom lies at a depth of 0.0 Å for Si and 0.2 Å for Ti", "note": "The lattice lengths are the unstrained crystal's, and the bare levels the strained film's.", "bare_work_function_eV": 4.41}, "fit": "1 cell of Ti₅Si₄(001) on 5 of Au(100), with [010] along [01-3], in 42.3 Å² and 66 atoms; the film is strained by −2.7% and −2.7% in the plane and +1.4% along its normal", "values": {"work_of_separation_J_per_m2": 3.15, "shortest_distance_across_A": 2.4, "contact_potential_eV": -0.78}, "standard_errors": {"work_of_separation_J_per_m2": 0.05, "contact_potential_eV": 0.44, "shortest_distance_across_A": 0.07}, "definitions": {"work_of_separation_J_per_m2": "The energy to part the interface into two relaxed slabs, with the film still strained.", "shortest_distance_across_A": "The shortest distance between an atom of the substrate and one of the film.", "contact_potential_eV": "The film's work function less the substrate's, on the bare faces that join.", "standard_errors": "Rough allowances for tied endings, a field in a slab, charge in r²SCAN's bands or a semimetal's gap on the k-mesh. They aren't statistical, and leave out the method's own error."}, "search": ["the learned potential PET-MAD, with D3's dispersion, relaxed 48 placings of 3 pairs of endings, and has a work of separation of 3.37 J/m² for this one", "Ti₅Si₄ ends, before relaxing and in one cell of its face, in Ti, Si₂ at 0.5 Å, Ti₂ at 1.1 Å, Si₂ at 1.8 Å", "Ti₅Si₄ is chiral, and the search may have laid it in either hand"], "other_endings": ["in the same DFT with Ti₅Si₄ ending in Si, Ti at 0.4 Å, Ti at 0.8 Å, Ti at 1.2 Å (the cut goes through a plane of Si₂, and leaves it partly filled, with Si), which ranks 0.07 J/m² behind: contact potential −1.17 eV and work of separation 3.23 J/m², with a bare work function of 4.01 eV for Ti₅Si₄ and Si–Au nearest across (its joined cell's furthest atom, of Si, moved 0.80 Å)", "in the same DFT with Ti₅Si₄ ending in Ti, Ti at 0.4 Å, Si₂ at 0.9 Å, Ti₂ at 1.5 Å, which ranks 0.11 J/m² behind: contact potential −1.67 eV and work of separation 3.05 J/m², with a bare work function of 3.52 eV for Ti₅Si₄ and Si–Au nearest across (its joined cell's furthest atom, of Au, moved 0.47 Å)", "another pair of endings ties with the first, in this ranking or in the potential's alone, so its values could have come first"], "bonding": "shortest distance across 2.40 Å (Si–Au, the film's atom first); contacts within 1.17 times their covalent radii and 0.7 Å of both atoms' shortest: Si–Au 21.3 per nm² at 2.40–2.86 Å, Ti–Au 28.4 per nm² at 2.68–3.20 Å", "structure": {"cell_A": [[2.907, 5.815, 0.0], [-5.815, 2.907, 0.0], [0.0, 0.0, 38.4]], "symbols": "Au Au Au Au Au Au Au Au Au Au Au Au Au Au Au Au Au Au Au Au Au Au Au Au Au Au Au Au Au Au Ti Ti Si Si Ti Ti Si Si Ti Ti Ti Si Si Ti Ti Si Si Ti Ti Ti Si Si Ti Ti Si Si Ti Ti Ti Si Si Ti Ti Si Si Ti", "substrate_atoms": 30, "positions_from_the_learned_potential_A": [[-1.45, 4.35, 7.41], [-2.91, 2.9, 9.45], [-1.45, 4.36, 11.51], [-2.88, 2.91, 13.55], [-1.42, 4.23, 15.85], [-1.97, 3.49, 18.88], [-1.45, 7.26, 7.41], [-2.91, 5.81, 9.45], [-1.45, 7.27, 11.51], [-2.89, 5.83, 13.59], [-1.51, 7.37, 15.6], [-2.89, 6.02, 17.59], [-4.36, 4.35, 7.41], [-2.91, 8.71, 9.45], [-4.35, 4.36, 11.51], [-0.01, 0.01, 13.54], [-4.23, 4.32, 15.57], [-4.88, 2.56, 18.77], [1.46, 4.35, 7.41], [0.0, 2.9, 9.45], [1.46, 4.36, 11.51], [0.01, 2.92, 13.59], [1.4, 4.41, 15.71], [0.11, 2.3, 17.66], [-1.45, 1.45, 7.41], [0.0, 5.81, 9.45], [-1.45, 1.46, 11.51], [-0.02, 5.8, 13.59], [-1.44, 1.43, 15.58], [-0.04, 6.07, 17.57], [-4.84, 2.5, 30.99], [-2.04, 3.48, 30.39], [-1.06, 1.03, 30.53], [-2.74, 5.97, 30.23], [-0.43, 6.44, 29.6], [0.97, 2.05, 29.52], [-0.17, 4.09, 28.86], [-3.76, 2.87, 28.75], [2.42, 4.96, 28.51], [-1.44, 1.98, 28.03], [-2.39, 4.83, 27.59], [0.22, 5.72, 27.23], [-5.0, 3.96, 27.08], [0.45, 3.36, 26.49], [-0.96, 7.7, 26.42], [-3.03, 6.62, 25.87], [-1.84, 3.09, 25.72], [-0.97, 0.49, 25.34], [-0.93, 5.36, 24.94], [-3.78, 4.41, 24.54], [1.17, 4.09, 24.16], [-2.91, 1.82, 24.02], [-2.29, 7.25, 23.44], [-0.82, 2.93, 23.39], [0.27, 0.88, 22.8], [-2.06, 4.97, 22.66], [0.58, 5.84, 22.32], [-4.28, 5.86, 21.8], [-3.35, 3.0, 21.48], [-3.04, 7.98, 21.15], [-0.69, 3.95, 21.09], [-0.41, 1.62, 20.41], [-1.92, 5.98, 20.28], [0.25, 6.93, 19.81], [-3.98, 4.81, 19.42], [1.08, 4.44, 19.36]], "relaxed_positions_A": [[-1.45, 4.35, 7.41], [-2.91, 2.9, 9.45], [-1.45, 4.36, 11.51], [-2.87, 2.92, 13.53], [-1.4, 4.17, 15.9], [-1.96, 3.5, 18.89], [-1.45, 7.26, 7.41], [-2.91, 5.81, 9.45], [-1.45, 7.27, 11.51], [-2.88, 5.84, 13.58], [-1.52, 7.39, 15.57], [-2.88, 5.99, 17.54], [-4.36, 4.35, 7.41], [-2.91, 8.71, 9.45], [-4.35, 4.36, 11.51], [-0.0, 0.02, 13.52], [-4.2, 4.34, 15.55], [-4.91, 2.56, 18.73], [1.46, 4.35, 7.41], [0.0, 2.9, 9.45], [1.46, 4.36, 11.51], [0.03, 2.92, 13.59], [1.4, 4.42, 15.68], [0.06, 2.25, 17.61], [-1.45, 1.45, 7.41], [0.0, 5.81, 9.45], [-1.45, 1.46, 11.51], [-0.05, 5.78, 13.58], [-1.47, 1.42, 15.51], [-0.02, 6.09, 17.53], [-4.85, 2.49, 30.99], [-2.05, 3.47, 30.39], [-1.07, 1.03, 30.53], [-2.75, 5.96, 30.22], [-0.44, 6.43, 29.59], [0.96, 2.04, 29.51], [-0.18, 4.08, 28.85], [-3.77, 2.86, 28.75], [2.41, 4.96, 28.5], [-1.45, 1.97, 28.03], [-2.4, 4.82, 27.58], [0.21, 5.71, 27.22], [-5.01, 3.96, 27.08], [0.45, 3.35, 26.49], [-0.97, 7.69, 26.42], [-3.04, 6.62, 25.87], [-1.84, 3.08, 25.72], [-0.98, 0.48, 25.34], [-0.93, 5.35, 24.94], [-3.77, 4.39, 24.53], [1.18, 4.08, 24.15], [-2.91, 1.81, 24.01], [-2.3, 7.26, 23.43], [-0.83, 2.93, 23.36], [0.27, 0.87, 22.79], [-2.05, 4.97, 22.64], [0.58, 5.84, 22.3], [-4.28, 5.86, 21.79], [-3.34, 3.0, 21.48], [-3.05, 7.99, 21.13], [-0.68, 3.96, 21.06], [-0.41, 1.62, 20.38], [-1.92, 5.99, 20.23], [0.24, 6.95, 19.76], [-3.99, 4.8, 19.38], [1.08, 4.43, 19.31]], "largest_force_eV_per_A": 0.016}, "notes_on_the_results": {"warnings": ["The joined cell has rearranged, moving an atom of Au in Au by 1.6 Å, and another search could end elsewhere."]}, "run_times": ["structure search with the learned potential PET-MAD and D3 (66 atoms): 157 s on 16 vCPUs (AMD EPYC).", "r²SCAN+rVV10 relaxation of a slab in our DFT code, 7 runs (30 to 66 atoms): 59 to 274 s each on 16 vCPUs (AMD EPYC, Intel Xeon).", "r²SCAN+rVV10 single point of a slab in our DFT code, 7 runs (30 to 66 atoms): 24 to 192 s each on 16 vCPUs (AMD EPYC, Intel Xeon)."]}